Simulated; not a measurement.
{"formula": "CsNa2Si17", "space_group": "Fd-3m", "property": "plasma frequency and Fermi velocity", "method": {"name": "r²SCAN", "program": "The DFT code and BoltzTraP2 26.3.1", "known_error": "In our tests on 28 metals, its plasma frequencies missed the measured ones by 13% in the median and were mostly too high, most of all in the magnets Fe and FeSn, at 1.7 and 2.6 times the measured."}, "notes": ["BoltzTraP2 interpolated the bands from 511 irreducible k-points. The sums over the Fermi surface are at 300 K, without spin–orbit coupling. The plasma frequency is Drude's, unscreened. All electrons are taken to have one mean free path λ, which isn't calculated. Correlations that make electrons heavier are left out."], "structure": {"origin_choice": 2, "cell": {"a": 14.773}, "sites": [["Cs", "8a", 0.125, 0.125, 0.125], ["Na", "16d", 0.5, 0.5, 0.5], ["Si", "8b", 0.375, 0.375, 0.375], ["Si", "32e", 0.2828, 0.2828, 0.2828], ["Si", "96g", 0.0677, 0.0677, 0.87]], "relaxed_in": "r²SCAN", "starting_structure": "a measured one from the Crystallography Open Database"}, "values": {"plasma_frequency_eV": 2.16, "rms_fermi_velocity_1e5_m_per_s": 3.55, "resistivity_times_mean_free_path_1e-16_ohm_m2": 40.1}, "ground_state": {"method": "r²SCAN", "program": "dft", "energy_above_hull_meV_per_atom": 0, "magnetic_order": "none"}, "notes_on_the_results": {"notes": ["On their own k-mesh, these sums have 0.28 states per eV and atom at the Fermi level.", "The remaining notes are on the crystal's structure and ground state.", "The ground state's Fermi level lies about 0.9 eV above a gap of about 1.0 eV, with 6 electrons between them for every 40 atoms."]}, "run_times": {"this_property": ["r²SCAN single point with band energies, 11 runs (40 atoms, 4×4×4 k-mesh): from 11 s (bands at 10 k-points) to 2.3 min (bands at 511 k-points) on 16 vCPUs (AMD EPYC), summing to 12 min.", "BoltzTraP2, band interpolation and Boltzmann transport, 6 runs (40 atoms): from 3 s (8 bands, 35 irreducible k-points) to 13 s (8 bands, 511 irreducible k-points) on 4 vCPUs (AMD EPYC), summing to 34 s.", "Together these used 3.3 vCPU-hours."]}}